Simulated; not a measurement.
{"step": "IrCl(CO)3* + Si* → Ir(CO)3* + SiCl*", "covered_by": "Si*, 8 in the cell, or 7.8 a nm²", "face": "Ir(111)", "about": "Part of a network of reactions for the thermal atomic layer deposition of Ir on itself. The slab was cut from the crystal at rev-vdW-DF2's lattice (a = 3.859 Å), and is 11.1 Å thick, with its lowest 67% of atoms held. In rev-vdW-DF2's tests of this slab with Cl, CO and an adatom, a finer k-mesh than the energies' moved an energy of adsorption by up to 0.02 eV (1.0%), a wider cell (where the site was the same) by 0.05 eV (2.3%), and more held layers by 0.06 eV (2.9%), where the percentages are of those energies' mean size.", "method": "Plane-wave PAW DFT in our DFT code. rev-vdW-DF2 made the structures and vibrations, from starts that learned potentials proposed, and r²SCAN+rVV10, optB88-vdW and RPBE are single points on those structures. optB88-vdW is close kin to rev-vdW-DF2, so their agreement shows little. RPBE has no dispersion, so it binds large fragments too weakly, to the slab and to each other. A star marks what is adsorbed. Energies are electronic, with no zero-point energy unless they say so. PET-MAD ran with D3 dispersion. The slab is Ir96, with its lowest 64 atoms held, in a cell of 1.03 nm² by 30 Å, with a dipole correction. Its k-mesh is 2×2 shifted for structures and 3×3 shifted for energies, which are extrapolated from a Gaussian smearing of 0.2 eV. Each energy had a search for lower electronic states. rev-vdW-DF2's also tested for a magnet, and the other methods have spin only where it found one. In a bond or a structure the slab's atoms are marked (s) and the layer's (l), and z is from the slab's highest atom under the layer alone. Atoms count as bonded within 1.22 times the sum of their covalent radii plus 0.1 Å, and hollows of different stacking aren't told apart. Wavenumbers are with the slab held still, so by the reduced mass the stretch of a bond to one of its atoms is too low, by up to about half where that atom is much the lighter. The layer is held still too, so the stretch of a heavy atom's bond to one of its light atoms can be several times too low. The layer serves as the surface. Its atoms stay near their places in the lowest arrangement found in which all touch the slab, and none of the slab's moves by over about 1.8 Å. Each energy is taken against that layer alone. Whatever the equation names is added to the whole layer. Whether such a layer would form, or last at a process's temperature, isn't tested here. Each reactant and product is at its lowest found, in a cell of its own with the whole layer.", "the_layer_alone_in_rev-vdW-DF2": {"copies_by_their_bonds": {"Si to 3 Ir": 8}, "contacts_of_bonding_length_between_copies": {"Si–Si": 8}}, "search": "The learned potential PET-MAD began 18 scans and 40 guesses with the bonds half made, and refined the lowest. Another search began from a low pose of IrCl(CO)3* that DFT had relaxed. DFT tried only the lowest few paths, and a lower one may exist. Moves between sites are taken to be faster than the step.", "known_errors": ["Against 15 barriers of small molecules on Ru, Rh, Ir and NiAl, derived from measurements (three are those of functionals that match molecular beams, one of them RPBE), the mean absolute error was 0.41 eV (46% of the mean size) in rev-vdW-DF2, 0.50 (55%) in r²SCAN+rVV10, 0.35 (39%) in optB88-vdW and 0.16 (18%) in RPBE. On average rev-vdW-DF2 put the 7 from the gas 0.56 eV (77%) too low, the 5 splittings on the surface 0.29 eV (31%) too low and the 3 recombinations 0.28 eV (22%) too high. In rev-vdW-DF2, 29 differences between them of over 0.2 eV (0.87 on average) were 58% off, and 86% had the right sign. So rev-vdW-DF2 missed our pass mark (0.2 eV and 25%, with differences under 50% off and 85% right in sign). RPBE met it. Trends between faces are barely tested. No measured case had a halogen, a precursor or a large ligand, or was on Mo or a silicide.", "In all 26 whole reactions that were checked against tabulated enthalpies (of metal halides, carbonyls and RuO₄), all four methods put the way from the gaseous precursor to the film too far uphill, by a mean 1.6 to 1.9 eV a molecule (47% to 57% of the mean size). Their spread doesn't show this error, and how it's shared among the steps is unknown.", "That check is of clean faces. Among spectators only two values were checked, water's binding among O on Ru and CO's barrier to burning among O on Rh (with 0.44 of a layer, against the measured 0.5), and the mean absolute error was 0.18 eV (20% of the mean size) in rev-vdW-DF2, 0.33 (37%) in r²SCAN+rVV10, 0.18 (21%) in optB88-vdW and 0.27 (30%) in RPBE. These are too few for a pass.", "A lower arrangement may exist. A fragment that is no step's reactant has seldom had such a start.", "Of 161 random states and tops on covered faces, a search twice as long from another seed found one lower by over 0.1 eV for 29 (18%), by 1.12 eV at most, and only a higher one for 25. It found one for 1 of the 2 that had none.", "In 14 random cases with no spin in the narrower cells, VASP's r²SCAN+rVV10 gave the saddles' heights over their two ends within 0.008 eV of this program's on average (1.0% of their mean size), and 0.04 eV at worst."], "outcome": "On the lowest proposed path DFT couldn't converge this step's saddle, so the barrier is only an estimate, which may be too high or too low. The top is no stationary point: DFT relaxed it with its reacting coordinates held where PET-MAD's path was highest, and with springs on any other bond within the adsorbate that was about to part. ", "top_above_the_reactants_eV": {"clean": {"rev-vdW-DF2": 0.37, "r²SCAN+rVV10": 0.55, "optB88-vdW": 0.36, "RPBE": 0.34}}, "in_rev-vdW-DF2": {"apart": {"IrCl(CO)3*": "Ir to 1 Ir and 2 Si; C to 1 Ir and 1 Si; O to 1 Si; C to 1 Si; Cl to 1 Si", "Si*": "Si to 3 Ir and 2 Si"}, "at_the_top": {"bonds_to_the_slab_Å": {"Ir1–Si(l)": [2.4, 2.47], "Ir1–Ir(s)": [2.94], "C2–Ir(s)": [1.92], "C2–Si(l)": [2.33], "O3–Si(l)": [1.73], "C6–Si(l)": [2.03], "Cl8–Si(l)": [2.19], "Si9–Si(l)": [2.34, 2.73, 2.8, 2.92], "Si9–Ir(s)": [2.38, 2.44, 2.53]}, "own_bonds_Å": {"Ir1–C2": 1.98, "C2–O3": 1.33, "Ir1–C4": 1.88, "C4–O5": 1.15, "Ir1–C6": 2.15, "C6–O7": 1.19}, "bader_charge_e": -1.44, "bader_charges_e": {"Ir1": 0.06, "C2": 0.41, "O3": -1.3, "C4": 0.98, "O5": -1.07, "C6": 0.46, "O7": -1.06, "Cl8": -0.65, "Si9": 0.73}, "work_function_eV": {"the_layer_alone": 5.23, "with_it": 5.29}, "wavenumbers_cm-1": "84i 49 59 66 80 99 101 117 128 190 220 241 293 309 362 381 418 440 449 471 499 511 564 774 1114 1728 2022"}}, "notes": ["The equation's Si* is a further atom on the whole layer, which is often bound more weakly than the layer's own, and its coverage isn't the layer's. Handing the same piece to the layer's own atoms is another step, the plain splitting."], "doubts": ["Some of these results are doubtful; see the notes after them."], "notes_on_the_results": {"doubts": ["IrCl(CO)3* is 0.63 eV higher in rev-vdW-DF2 in the lowest pose found with no bond past the usual limit.", "On PET-MAD 80 of 112 starts of IrCl(CO)3* broke up, so it may split as it lands. Its state is only the lowest that stayed whole.", "On PET-MAD 22 of 64 starts of IrCl(CO)3* on the clean face broke up, so it may split as it lands. Its state is only the lowest that stayed whole."]}, "run_times": ["a search for a fragment's layers with the learned potential PET-MAD (114 atoms): 1,962 s on 16 vCPUs (AMD EPYC).", "anneals by molecular dynamics, and relaxations with a learned potential, and not DFT (104 atoms): 110 s on one shared H100.", "relaxations with a learned potential, and not DFT (104 atoms): 1 s on one shared H100.", "rev-vdW-DF2 relaxation of a slab in our DFT code, 5 runs (104 atoms): 64 to 443 s each on 16 vCPUs (AMD EPYC, Intel Xeon).", "rev-vdW-DF2 single point on a slab in our DFT code, with a search for lower electronic states, 4 runs (104 to 113 atoms): 35 to 560 s each on 16 vCPUs (AMD EPYC).", "a search for a fragment's poses with the learned potential PET-MAD (112 atoms): 2,524 s on 16 vCPUs (AMD EPYC).", "a search for a step's saddles with the learned potential PET-MAD, 2 runs (113 atoms): 2,258 to 2,454 s each on 16 vCPUs (AMD EPYC, Intel Xeon).", "rev-vdW-DF2 search for a saddle and its ends in our DFT code, with the learned potential PET-MAD choosing the steps, 3 runs (113 atoms): 2,469 to 9,945 s each on 16 vCPUs (Intel Xeon).", "r²SCAN+rVV10 single point on a slab in our DFT code, with a search for lower electronic states, 2 runs (104 to 113 atoms): 284 to 339 s each on 16 vCPUs (AMD EPYC).", "optB88-vdW single point on a slab in our DFT code, with a search for lower electronic states, 2 runs (104 to 113 atoms): 68 to 400 s each on 16 vCPUs (AMD EPYC, Intel Xeon).", "RPBE single point on a slab in our DFT code, with a search for lower electronic states, 2 runs (104 to 113 atoms): 51 to 85 s each on 16 vCPUs (AMD EPYC).", "rev-vdW-DF2 force constants of an adsorbate by finite differences in our DFT code, 2 runs (113 atoms): 921 to 955 s each on 16 vCPUs (AMD EPYC)."]}